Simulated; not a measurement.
{"formula": "ZnTa2O6", "space_group": "P4_2/mnm", "property": "point defect", "of": {"defect": "Ti on Ta's site"}, "method": {"name": "r²SCAN supercell at one k-point, searched from several starting structures in PBEsol, relaxed in VASP, given its energies by single points in our DFT code, corrected for its size, and set against HSE06's band edges", "program": "VASP 6.6.1 for the supercells' structures, with our DFT code for their energies, our DFT code for the band edges and the permittivity, and pydefect 0.10.1 for the correction", "known_error": "Twenty-four acceptors' levels were 0.26 eV from measured ones on average, and mostly too deep; formation energies were 0.5 eV off for Schottky and Frenkel pairs, nearly all in halides, and a like calculation of neutral oxygen vacancies was 0.8 eV off. All those tests but the oxygen vacancies' had VASP's energies for the supercells, and not our DFT code's. The cells weren't relaxed again in our DFT code, which would usually change the energies only slightly."}, "notes": ["Charges from +1 to −2 were calculated, in a supercell of 72 atoms whose images lie 9.5 Å apart. There, at one mean-value k-point, away from Γ, VASP relaxed ten defect structures with PBEsol, and then, with r²SCAN, the best at each charge that the defect held. A relaxation stops, often at its first step in the second functional, once it is predicted to gain under 4 meV more in the first or 8 meV in the second, and that gain is counted. One that runs out of steps may have up to 50 meV left. The size correction (after Kumagai and Oba) uses a static permittivity of 38 to 40 by axis.", "Where Ti has a partly filled d or f shell, its levels are less sure, since r²SCAN misplaces such a shell.", "This Ti has no valence electron left to give once the defect's charge is −1, so at +1 the further holes are on the host's atoms, some of which may have formed a new bond. Only the nearest neighbours are listed, so longer bonds may be left out. In such a compound of Ta, HSE06's gap may be too wide as well as too narrow, and the levels' depths err with it. The edges' error also passes into the formation energies of charged states, and of those with a shallow or localised carrier.", "The remaining notes are on the crystal's structure and ground state.", "In a wide-gap oxide of Ti, V, Nb, Ta, Mo or W, the gap in r²SCAN is typically 0 to 15% below the measured edge of absorption, by our tests."], "structure": {"cell": {"a": 4.739, "c": 9.188}, "sites": [["Zn", "2a", 0, 0, 0], ["Ta", "4e", 0, 0, 0.332], ["O", "4f", 0.3109, 0.3109, 0], ["O", "8j", 0.2957, 0.2957, 0.323]], "relaxed_in": "r²SCAN", "starting_structure": "a calculated one from the Materials Cloud three-dimensional crystals database, as copied in the data set Massive Atomic Diversity"}, "values": {"host_band_gap_eV": 4.47, "stable_charges": [1, -1, -2], "transition_levels": [{"charges": "+1/-1", "above_valence_band_eV": 0.76, "below_conduction_band_eV": 3.71}, {"charges": "-1/-2", "above_valence_band_eV": 3.89, "below_conduction_band_eV": 0.58}], "formation_energy_with_fermi_level_at_valence_band_top_eV": {"+1": null, "-1": 2.48, "-2": 6.37}, "formation_energy_with_fermi_level_in_mid_gap_eV": 0.25, "growth_for_these_energies": {"favours_the_defect": "most", "chemical_potentials_from_elements_at_0_K_eV": {"Ti": -7.78, "Ta": -8.1}, "in_equilibrium_with": ["O₂ gas at 1000 K and 1 bar", "solid TiO₂ from the Materials Project", "solid Zn₂Ti₃O₈ from the Materials Project"]}, "unpaired_electrons": {"+1": null, "-1": 0, "-2": 1}}, "ground_state": {"method": "r²SCAN", "program": "our DFT code", "energy_above_hull_meV_per_atom": 7, "magnetic_order": "none"}, "notes_on_the_results": {"notes": ["Aligned by the mean electrostatic potential, HSE06's valence-band top lies 0.72 eV below r²SCAN's, and its conduction-band bottom 0.33 eV above r²SCAN's, whose gap is 3.42 eV with the supercell's settings. These values leave out spin–orbit coupling, which narrows the ground state's gap by 0.02 eV. Unless it is said below, a deep level stays put while those edges move, so its depth changes by that edge's shift.", "The formation energies and levels are from single points in our DFT code with r²SCAN, at the same k-point, on the structures that VASP relaxed: the perfect cell's and the defect's at charges of +1, −1 and −2, and also as the trapped hole distorts it. The elements' energies are our DFT code's too, as the chemical potentials are. The structures, the spins, the orbitals that decide which states count and the relaxation that follows a capture are VASP's. So are r²SCAN's own gap and band edges above.", "The level (+1/−1) takes more than one electron at once (negative U), and there the charge 0 lies 0.17 eV higher with its hole self-trapped (and its self-interaction taken out).", "At a charge of −1, it has 6 O at 1.94 to 1.99 Å, where Ta had 6 O at 1.99 Å. At a charge of −2, with one unpaired electron and 76% of the atoms' spin on one Ti, it has 6 O at 1.98 to 2.06 Å, where Ta had 6 O at 1.99 Å. At a charge of +1, it has 6 O at 1.84 to 2.09 Å, where Ta had 6 O at 1.99 Å, and lies 0.3 Å off the site, and one O atom has moved 0.9 Å off its site.", "The following capture's numbers are only for information, and aren't settled, since one of its two states is never stable. At a charge of 0 the defect can capture an electron from the conduction-band bottom, which frees 3.88 eV. The atoms then move, by 3.5 amu^½ Å in mass-weighted distance, and give 1.34 eV to phonons, so the emission peaks at 2.54 eV. Of that relaxation, 0.40 eV is the correction for the cell's size, mostly for the ions' polarisation beyond it. The motion and its forces are only those within the cell. By the forces that set off that motion, the phonons' mean energy is 51 meV, and so the Huang–Rhys factor is 26. That makes the band 0.62 eV wide at half its height in the cold, and 0.71 eV at 300 K. The two states' parabolas cross 1.2 eV up, which is the classical barrier to capture without light. Any error in HSE06's gap passes into these energies. This capture is at the level (0/−1), 0.59 eV above the valence-band top and 3.88 eV below the conduction-band bottom. That isn't among the levels above, since the state at a charge of 0 misses being stable by 0.17 eV where it comes nearest. In that state the hole traps itself. 72% of its orbital is on one O. The O's bond to Ta, of 1.92 Å, lengthens by 0.19 Å, its bond to Ti, of 1.98 Å, lengthens by 0.18 Å, and its bond to Zn, of 2.13 Å, shortens by 0.03 Å.", "With the Fermi level at the valence-band top, the formation energy is 1.89 eV at a charge of 0. By these runs that charge is never stable.", "O₂ is taken as no richer than at 1000 K and 1 bar, and all else is at 0 K. With the Fermi level less than 1.99 eV below the conduction-band bottom its energy is below zero, so it would form until it had pushed the Fermi level back.", "With two or more holes, this defect may have a lower structure than the search found, since two O atoms can then bond, and not every pair was tried. So the values that this is likeliest to change aren't given, and the others are for the structures that were found.", "The remaining notes are on the crystal's structure and ground state.", "The crystal lies 7 meV per atom above another structure of this formula, a measured one (COD 2002311) in space group Pbcn."]}, "run_times": {"this_property": ["Our DFT code, r²SCAN single point, 6 runs: from 10 s (18 atoms, 75 k-points) to 80 s (72 atoms, 1 k-point, spin-polarised, charged cell) on 4 vCPUs, summing to 4.1 min.", "Our DFT code, HSE06 single point with band energies (18 atoms, 32 k-points, bands at 1 k-point): 25 s on 16 vCPUs (AMD EPYC).", "Our DFT code, r²SCAN single point with band energies, 2 runs (18 atoms, 108 k-points): 9 s (bands at 4 k-points) and 19 s (bands at 14 k-points) on 4 vCPUs.", "Our DFT code, r²SCAN DFPT Γ-point phonons, permittivity and Born charges with their ground state (18 atoms, 75 k-points, further k-points of its own for the field's response): 22 s on 16 vCPUs (AMD EPYC).", "pydefect, finite-size charge corrections, 18 runs: 2 to 4 s each on 4 vCPUs, summing to 55 s.", "Its runs, timed or not, include those on the perfect crystal, and any on an element, but not those behind its hull of competing phases."]}}